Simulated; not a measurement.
{"material": "amorphous Hf₀.₆Ti₀.₄O₂ on Si", "family": "amorphous insulators on silicon, germanium and other cubic channels", "design": {"channel": "Si", "host": "Hf", "guest": "Ti", "share": 0.4, "nitrogen": 0}, "what": "one periodic stack of amorphous Hf₀.₆Ti₀.₄O₂ and Si(001), with two interfaces", "formula": "Hf22Ti15O90Si88", "method": "A stack is periodic, with two abrupt interfaces on Si(001), and has no native oxide, interlayer, hydrogen or fixed charge. The insulator has just enough extra anions to take the electrons of the faces' cut bonds. The insulator was melted and quenched between the faces by the learned potential PET-MAD, with every mass set to 25 u, under restraints that keep the channel whole, its back bonds free of anions, the anions apart and the film unpolarised. Then r²SCAN relaxed it for up to about eight steps at one k-point, with the channel's inner planes held, and lined up the two sides by the potentials at their atoms. The insulator's edges are medians over 6 cells of the glass alone, which PET-MAD quenched and r²SCAN relaxed. They are from PBE0 with 1/ε∞ of exact exchange, in one snapshot of PET-MAD's zero-point and 300 K vibrations. The channel's edges are HSE06's at r²SCAN's lattice, with the valence edge raised as spin–orbit coupling raises r²SCAN's. The code is our DFT code, but for the channel's lattice and spin–orbit shift and the glass's ε∞, which are VASP's.", "check_against_measurements": {"summary": "This method failed its check, against internal photoemission from one group on 12 channels and photoemission from seven groups on silicon. Between channels, a change in the insulator's conduction edge over the channel's valence edge was 0.68 eV off (root mean square), where 0.5 was allowed and predicting no change gives 0.70. A change of insulator was 0.69 eV off for electrons, against 0.64, and 0.87 for holes, against 0.92. Without silica, both were about twice as far off as predicting no change. Against internal photoemission, the conduction edges of insulators other than silica lay 0.5 eV too low on silicon, on average, and 0.5 eV too high on germanium. Barriers for holes were 0.7 eV too high on average, and Al₂O₃'s and HfO₂'s on silicon 0.9 to 2.3 eV too high. Nine of the alloy channels weren't compared, SiGe among them. The channel's gap, which the barrier for electrons subtracts, is unchecked, as are the density, the permittivity and the bonds.", "properties": {}}, "caveats": ["The potential feels no long-range field, and it sets where the ions near the interface end up, and so the interface's dipole. Melting eight pairs again in r²SCAN moved their mean barriers by up to 0.7 eV, and the standard errors leave that out.", "A stack has a gap if r²SCAN gives it over 0.3 eV at its one k-point. The others are averaged in, and the mean is unsound if they are the majority.", "By our own rule, a cell is partly crystallised if its cations' strongest Bragg peak is over half a perfect crystal's. Glassy ones have 0.15 to 0.4 of it, and some lie between.", "The hybrid's gaps of these glasses can miss those of real films by about 2 eV either way. Silica's is 9.9 eV against a measured 8.9 (Afanas'ev and Stesmans, 2000)."], "against_photoemission": "This very pair wasn't compared. In the check's HfO₂ on Si, the insulator's conduction edge over the channel's valence edge is 0.65 eV below the median of 3 series of measurements (whose values span 0.1 eV), and the barrier for holes is 1.12 eV above the median of 6 series of measurements (whose values span 0.6 eV). In the check's Hf₀.₇Si₀.₃O₂ on Si, the insulator's conduction edge over the channel's valence edge is 0.37 eV below the median of 2 series of measurements (whose values span 0.5 eV), and the barrier for holes is 1.20 eV above the median of 2 series of measurements (whose values span 0.6 eV). In the check's Hf₀.₉Si₀.₁O₂ on Si, the insulator's conduction edge over the channel's valence edge is 0.25 eV below one group's measured value, and the barrier for holes is 0.63 eV above one group's measured value. This design may miss by another amount.", "this_stack": {"electron_barrier_ev": 0.549, "hole_barrier_ev": 3.666, "r2scan_gap_at_one_k_point_ev": 0.412}, "mean_of_all_stacks": {"electron_barrier_ev": 0.725, "hole_barrier_ev": 3.49, "percent_with_a_gap": 60.0}, "partly_crystallised": false, "strongest_bragg_peak_of_the_cations": 0.215, "mean_atom_of_the_channel_faces": {"bonds_to_insulator_anions": 2.0, "bonds_to_insulator_cations": 0.062, "bonds_along_the_face": 0.0, "share_with_under_four_bonds": 0.0}, "largest_force_left_ev_angstrom": 0.115, "quench_ps": 13.8, "structure_from_learned_potential": {"lattice_angstrom": [[10.88, 0.0, 0.0], [0.0, 10.88, 0.0], [0.0, 0.0, 30.198]], "sites_fractional": [["Si", 0.9806, 0.9723, 0.4505], ["Si", 0.2586, 0.284, 0.4475], ["Si", 0.9832, 0.5415, 0.4564], ["Si", 0.2336, 0.7016, 0.4599], ["Si", 0.5093, 0.022, 0.4517], ["Si", 0.7281, 0.2202, 0.4528], ["Si", 0.5019, 0.4742, 0.4531], ["Si", 0.7646, 0.7787, 0.4423], ["Si", 0.1055, 0.3902, 0.4093], ["Si", 0.368, 0.1307, 0.4067], ["Si", 0.1353, 0.8643, 0.4115], ["Si", 0.3777, 0.6141, 0.4095], ["Si", 0.6315, 0.3667, 0.4055], ["Si", 0.8764, 0.1209, 0.4072], ["Si", 0.6149, 0.8846, 0.4036], ["Si", 0.8731, 0.6366, 0.3999], ["Si", 0.9988, 0.2509, 0.3624], ["Si", 0.2478, 0.9972, 0.3629], ["Si", 0.0091, 0.7555, 0.3598], ["Si", 0.2467, 0.4987, 0.362], ["Si", 0.4988, 0.2494, 0.3604], ["Si", 0.7493, 0.0024, 0.3599], ["Si", 0.4955, 0.7466, 0.3621], ["Si", 0.7498, 0.4991, 0.3603], ["Si", 0.125, 0.125, 0.3152], ["Si", 0.375, 0.375, 0.3152], ["Si", 0.125, 0.625, 0.3152], ["Si", 0.375, 0.875, 0.3152], ["Si", 0.625, 0.125, 0.3152], ["Si", 0.875, 0.375, 0.3152], ["Si", 0.625, 0.625, 0.3152], ["Si", 0.875, 0.875, 0.3152], ["Si", 0.0, 0.0, 0.2702], ["Si", 0.25, 0.25, 0.2702], ["Si", 0.0, 0.5, 0.2702], ["Si", 0.25, 0.75, 0.2702], ["Si", 0.5, 0.0, 0.2702], ["Si", 0.75, 0.25, 0.2702], ["Si", 0.5, 0.5, 0.2702], ["Si", 0.75, 0.75, 0.2702], ["Si", 0.125, 0.375, 0.2252], ["Si", 0.375, 0.125, 0.2252], ["Si", 0.125, 0.875, 0.2252], ["Si", 0.375, 0.625, 0.2252], ["Si", 0.625, 0.375, 0.2252], ["Si", 0.875, 0.125, 0.2252], ["Si", 0.625, 0.875, 0.2252], ["Si", 0.875, 0.625, 0.2252], ["Si", 0.0, 0.25, 0.1801], ["Si", 0.25, 0.0, 0.1801], ["Si", 0.0, 0.75, 0.1801], ["Si", 0.25, 0.5, 0.1801], ["Si", 0.5, 0.25, 0.1801], ["Si", 0.75, 0.0, 0.1801], ["Si", 0.5, 0.75, 0.1801], ["Si", 0.75, 0.5, 0.1801], ["Si", 0.125, 0.125, 0.1351], ["Si", 0.375, 0.375, 0.1351], ["Si", 0.125, 0.625, 0.1351], ["Si", 0.375, 0.875, 0.1351], ["Si", 0.625, 0.125, 0.1351], ["Si", 0.875, 0.375, 0.1351], ["Si", 0.625, 0.625, 0.1351], ["Si", 0.875, 0.875, 0.1351], ["Si", 0.9994, 0.9984, 0.088], ["Si", 0.2479, 0.251, 0.088], ["Si", 0.0036, 0.4986, 0.09], ["Si", 0.2496, 0.7468, 0.0874], ["Si", 0.4987, 0.9992, 0.0895], ["Si", 0.7434, 0.2567, 0.0901], ["Si", 0.4971, 0.5027, 0.087], ["Si", 0.7501, 0.7507, 0.0884], ["Si", 0.1261, 0.3782, 0.0412], ["Si", 0.3721, 0.1226, 0.0438], ["Si", 0.1193, 0.8667, 0.0411], ["Si", 0.3714, 0.6208, 0.038], ["Si", 0.6222, 0.3809, 0.0409], ["Si", 0.8674, 0.1291, 0.0469], ["Si", 0.6213, 0.8731, 0.0428], ["Si", 0.88, 0.6237, 0.0456], ["Si", 0.9664, 0.2761, 0.0027], ["Si", 0.2673, 0.9734, 0.9996], ["Si", 0.0157, 0.7174, 0.9938], ["Si", 0.2299, 0.513, 0.9884], ["Si", 0.5129, 0.2314, 0.9985], ["Si", 0.7218, 0.0278, 0.0019], ["Si", 0.4782, 0.7713, 0.9944], ["Si", 0.7727, 0.4923, 0.9977], ["Ti", 0.2047, 0.0699, 0.6414], ["O", 0.6754, 0.5172, 0.7562], ["Ti", 0.0734, 0.6742, 0.8059], ["O", 0.6141, 0.247, 0.6011], ["O", 0.868, 0.1012, 0.5763], ["O", 0.4064, 0.1879, 0.5482], ["Ti", 0.3407, 0.3281, 0.5297], ["Ti", 0.8568, 0.0759, 0.758], ["O", 0.1539, 0.3098, 0.7625], ["O", 0.5154, 0.3867, 0.8647], ["O", 0.7184, 0.139, 0.8809], ["O", 0.3176, 0.6332, 0.636], ["O", 0.3496, 0.9136, 0.7764], ["O", 0.6232, 0.2892, 0.6848], ["O", 0.068, 0.8419, 0.774], ["Hf", 0.8864, 0.1164, 0.6541], ["O", 0.3174, 0.1421, 0.7892], ["O", 0.5417, 0.9959, 0.6002], ["Ti", 0.8883, 0.461, 0.6356], ["O", 0.4582, 0.63, 0.8526], ["O", 0.9569, 0.9977, 0.8905], ["Hf", 0.7149, 0.3257, 0.7432], ["O", 0.0696, 0.7704, 0.6594], ["O", 0.9217, 0.5034, 0.8857], ["O", 0.7473, 0.5101, 0.6678], ["O", 0.6849, 0.6322, 0.8638], ["O", 0.037, 0.0313, 0.6315], ["Hf", 0.7246, 0.5794, 0.5284], ["O", 0.1709, 0.6924, 0.5729], ["Ti", 0.3576, 0.0436, 0.7348], ["O", 0.4195, 0.537, 0.7763], ["Hf", 0.157, 0.2161, 0.8212], ["O", 0.7765, 0.9768, 0.9551], ["O", 0.7241, 0.3834, 0.8307], ["O", 0.2083, 0.2653, 0.4989], ["Ti", 0.3285, 0.6505, 0.5662], ["O", 0.3876, 0.37, 0.4676], ["O", 0.174, 0.0254, 0.849], ["Ti", 0.0346, 0.7178, 0.6035], ["O", 0.574, 0.4983, 0.4996], ["O", 0.8268, 0.9611, 0.8141], ["O", 0.8889, 0.3944, 0.7622], ["Hf", 0.4028, 0.0002, 0.5597], ["Ti", 0.3052, 0.2996, 0.6677], ["O", 0.3169, 0.7213, 0.7251], ["O", 0.0109, 0.2084, 0.958], ["O", 0.2694, 0.4442, 0.7075], ["O", 0.3647, 0.1334, 0.6379], ["O", 0.3686, 0.2269, 0.7168], ["O", 0.7706, 0.2683, 0.5014], ["O", 0.8678, 0.3793, 0.9859], ["O", 0.9962, 0.2481, 0.8518], ["O", 0.4482, 0.971, 0.497], ["Hf", 0.5561, 0.1171, 0.6503], ["O", 0.7093, 0.7297, 0.568], ["O", 0.8864, 0.5266, 0.4975], ["O", 0.5467, 0.0529, 0.8089], ["O", 0.5252, 0.7332, 0.9441], ["Ti", 0.6788, 0.6242, 0.7089], ["O", 0.7259, 0.0288, 0.6543], ["O", 0.8691, 0.8743, 0.4616], ["Hf", 0.6019, 0.2237, 0.8389], ["O", 0.2058, 0.0171, 0.953], ["Ti", 0.7841, 0.9981, 0.8964], ["Ti", 0.5806, 0.747, 0.6033], ["O", 0.2247, 0.7022, 0.8227], ["O", 0.157, 0.2283, 0.6522], ["O", 0.1071, 0.6212, 0.4691], ["Hf", 0.0077, 0.9363, 0.8275], ["O", 0.9421, 0.5791, 0.5986], ["O", 0.7383, 0.442, 0.5805], ["O", 0.3744, 0.8764, 0.984], ["O", 0.7495, 0.5704, 0.9527], ["O", 0.9068, 0.9729, 0.704], ["O", 0.9437, 0.7477, 0.9479], ["O", 0.6395, 0.7737, 0.6629], ["O", 0.0446, 0.506, 0.8086], ["O", 0.9643, 0.8392, 0.571], ["O", 0.7039, 0.9582, 0.7445], ["O", 0.9663, 0.7514, 0.8464], ["O", 0.0896, 0.6335, 0.7411], ["Hf", 0.0214, 0.0029, 0.5623], ["O", 0.1248, 0.6192, 0.9796], ["Hf", 0.0944, 0.1081, 0.9156], ["O", 0.6868, 0.8645, 0.8753], ["O", 0.5774, 0.7462, 0.7794], ["Hf", 0.9074, 0.3953, 0.8341], ["Hf", 0.3536, 0.36, 0.7686], ["O", 0.287, 0.3559, 0.8303], ["Hf", 0.3729, 0.0203, 0.8378], ["O", 0.8798, 0.2912, 0.6228], ["Hf", 0.5901, 0.4282, 0.6325], ["Hf", 0.3913, 0.7243, 0.7941], ["Ti", 0.7574, 0.8831, 0.696], ["Hf", 0.7675, 0.2571, 0.5669], ["O", 0.8514, 0.2014, 0.7125], ["O", 0.0021, 0.4544, 0.6766], ["O", 0.5404, 0.5854, 0.5963], ["O", 0.4931, 0.0214, 0.7046], ["Ti", 0.3593, 0.5871, 0.6879], ["O", 0.3256, 0.4796, 0.5534], ["O", 0.6178, 0.1279, 0.9866], ["O", 0.21, 0.2283, 0.891], ["O", 0.7006, 0.7007, 0.4804], ["O", 0.2787, 0.459, 0.9415], ["O", 0.619, 0.1203, 0.4637], ["O", 0.4518, 0.2797, 0.9535], ["Hf", 0.845, 0.6503, 0.9036], ["Hf", 0.1487, 0.8022, 0.716], ["O", 0.4118, 0.3792, 0.6335], ["O", 0.4288, 0.7983, 0.5755], ["Hf", 0.3617, 0.3347, 0.8998], ["O", 0.4418, 0.1617, 0.8717], ["O", 0.0093, 0.0884, 0.784], ["Ti", 0.5532, 0.736, 0.8853], ["O", 0.4603, 0.855, 0.8496], ["O", 0.5397, 0.3227, 0.78], ["O", 0.3122, 0.7059, 0.5052], ["O", 0.7416, 0.1831, 0.7853], ["O", 0.228, 0.9805, 0.6965], ["Hf", 0.5816, 0.512, 0.8199], ["O", 0.0326, 0.0242, 0.4974], ["Hf", 0.054, 0.4503, 0.7397], ["O", 0.5247, 0.5542, 0.6852], ["O", 0.2164, 0.0084, 0.5798], ["O", 0.8026, 0.7321, 0.72], ["Hf", 0.6458, 0.901, 0.8064]]}, "structure_after_r2scan": {"lattice_angstrom": [[10.88, 0.0, 0.0], [0.0, 10.88, 0.0], [0.0, 0.0, 30.198]], "sites_fractional": [["Si", 0.9805, 0.9731, 0.4511], ["Si", 0.2601, 0.2866, 0.4477], ["Si", 0.9879, 0.543, 0.4553], ["Si", 0.2336, 0.7055, 0.4583], ["Si", 0.5125, 0.0275, 0.4508], ["Si", 0.7288, 0.2247, 0.4538], ["Si", 0.5034, 0.4773, 0.4524], ["Si", 0.7667, 0.782, 0.4416], ["Si", 0.1062, 0.3913, 0.4098], ["Si", 0.3683, 0.1331, 0.4069], ["Si", 0.1351, 0.867, 0.4119], ["Si", 0.379, 0.6174, 0.4096], ["Si", 0.6337, 0.3695, 0.4058], ["Si", 0.8769, 0.1233, 0.4087], ["Si", 0.616, 0.8876, 0.4039], ["Si", 0.8745, 0.6386, 0.4], ["Si", 0.9993, 0.2512, 0.3625], ["Si", 0.2488, 0.9983, 0.3627], ["Si", 0.0101, 0.7565, 0.3595], ["Si", 0.2481, 0.4998, 0.362], ["Si", 0.5003, 0.2511, 0.3604], ["Si", 0.7508, 0.0044, 0.3601], ["Si", 0.4972, 0.7489, 0.3619], ["Si", 0.7517, 0.5008, 0.3601], ["Si", 0.125, 0.125, 0.3152], ["Si", 0.375, 0.375, 0.3152], ["Si", 0.125, 0.625, 0.3152], ["Si", 0.375, 0.875, 0.3152], ["Si", 0.625, 0.125, 0.3152], ["Si", 0.875, 0.375, 0.3152], ["Si", 0.625, 0.625, 0.3152], ["Si", 0.875, 0.875, 0.3152], ["Si", 0.0, 0.0, 0.2702], ["Si", 0.25, 0.25, 0.2702], ["Si", 0.0, 0.5, 0.2702], ["Si", 0.25, 0.75, 0.2702], ["Si", 0.5, 0.0, 0.2702], ["Si", 0.75, 0.25, 0.2702], ["Si", 0.5, 0.5, 0.2702], ["Si", 0.75, 0.75, 0.2702], ["Si", 0.125, 0.375, 0.2252], ["Si", 0.375, 0.125, 0.2252], ["Si", 0.125, 0.875, 0.2252], ["Si", 0.375, 0.625, 0.2252], ["Si", 0.625, 0.375, 0.2252], ["Si", 0.875, 0.125, 0.2252], ["Si", 0.625, 0.875, 0.2252], ["Si", 0.875, 0.625, 0.2252], ["Si", 0.0, 0.25, 0.1801], ["Si", 0.25, 0.0, 0.1801], ["Si", 0.0, 0.75, 0.1801], ["Si", 0.25, 0.5, 0.1801], ["Si", 0.5, 0.25, 0.1801], ["Si", 0.75, 0.0, 0.1801], ["Si", 0.5, 0.75, 0.1801], ["Si", 0.75, 0.5, 0.1801], ["Si", 0.125, 0.125, 0.1351], ["Si", 0.375, 0.375, 0.1351], ["Si", 0.125, 0.625, 0.1351], ["Si", 0.375, 0.875, 0.1351], ["Si", 0.625, 0.125, 0.1351], ["Si", 0.875, 0.375, 0.1351], ["Si", 0.625, 0.625, 0.1351], ["Si", 0.875, 0.875, 0.1351], ["Si", 0.0014, 0.9969, 0.0889], ["Si", 0.2495, 0.2495, 0.0887], ["Si", 0.0058, 0.4964, 0.0903], ["Si", 0.2515, 0.7457, 0.0878], ["Si", 0.5005, 0.9968, 0.0903], ["Si", 0.7448, 0.2553, 0.0906], ["Si", 0.4991, 0.5013, 0.0875], ["Si", 0.7522, 0.7486, 0.0892], ["Si", 0.1288, 0.3751, 0.0414], ["Si", 0.3741, 0.1203, 0.0452], ["Si", 0.121, 0.8661, 0.0419], ["Si", 0.3753, 0.6205, 0.0387], ["Si", 0.6236, 0.3791, 0.0413], ["Si", 0.8707, 0.1271, 0.0482], ["Si", 0.6241, 0.8703, 0.0436], ["Si", 0.8825, 0.6229, 0.0465], ["Si", 0.9685, 0.2727, 0.0041], ["Si", 0.2708, 0.9718, 0.0018], ["Si", 0.0207, 0.7151, 0.996], ["Si", 0.2342, 0.5121, 0.9913], ["Si", 0.5165, 0.2256, 0.001], ["Si", 0.7251, 0.0256, 0.0046], ["Si", 0.4809, 0.7717, 0.9955], ["Si", 0.7769, 0.489, 0.0001], ["Ti", 0.2114, 0.0753, 0.6417], ["O", 0.6873, 0.5138, 0.7631], ["Ti", 0.0857, 0.6757, 0.8068], ["O", 0.617, 0.2609, 0.6037], ["O", 0.879, 0.1171, 0.5785], ["O", 0.4109, 0.1949, 0.5492], ["Ti", 0.3476, 0.3346, 0.5292], ["Ti", 0.8646, 0.0764, 0.7572], ["O", 0.1621, 0.3106, 0.7668], ["O", 0.5255, 0.378, 0.8701], ["O", 0.7244, 0.13, 0.8833], ["O", 0.3152, 0.6412, 0.6355], ["O", 0.3629, 0.9093, 0.7742], ["O", 0.6248, 0.2932, 0.6881], ["O", 0.0879, 0.8464, 0.7747], ["Hf", 0.8952, 0.1275, 0.6541], ["O", 0.3245, 0.1363, 0.7902], ["O", 0.5437, 0.0074, 0.5992], ["Ti", 0.8918, 0.4712, 0.6408], ["O", 0.467, 0.6267, 0.8536], ["O", 0.9616, 0.995, 0.8902], ["Hf", 0.7247, 0.3262, 0.7445], ["O", 0.0772, 0.7742, 0.6612], ["O", 0.9305, 0.5051, 0.8879], ["O", 0.753, 0.5088, 0.6741], ["O", 0.6916, 0.6274, 0.8655], ["O", 0.0456, 0.0381, 0.6331], ["Hf", 0.7289, 0.5802, 0.5257], ["O", 0.1704, 0.696, 0.5723], ["Ti", 0.365, 0.0434, 0.7341], ["O", 0.4314, 0.5307, 0.78], ["Hf", 0.1672, 0.2139, 0.8242], ["O", 0.782, 0.9705, 0.9581], ["O", 0.7343, 0.3755, 0.8359], ["O", 0.2136, 0.2709, 0.5], ["Ti", 0.3288, 0.6584, 0.5641], ["O", 0.3892, 0.3726, 0.4666], ["O", 0.1832, 0.0232, 0.8504], ["Ti", 0.0385, 0.7255, 0.6051], ["O", 0.5725, 0.4997, 0.5001], ["O", 0.8352, 0.9544, 0.8106], ["O", 0.8986, 0.3951, 0.7657], ["Hf", 0.4074, 0.0047, 0.558], ["Ti", 0.3087, 0.3041, 0.671], ["O", 0.3253, 0.7077, 0.7255], ["O", 0.009, 0.2016, 0.9591], ["O", 0.2695, 0.4466, 0.7118], ["O", 0.3703, 0.1515, 0.6401], ["O", 0.3716, 0.2292, 0.7195], ["O", 0.769, 0.2759, 0.503], ["O", 0.8715, 0.3772, 0.9871], ["O", 0.0056, 0.2486, 0.8535], ["O", 0.4518, 0.9739, 0.4962], ["Hf", 0.5637, 0.1249, 0.6497], ["O", 0.7109, 0.7296, 0.5658], ["O", 0.8925, 0.5266, 0.4973], ["O", 0.5587, 0.0487, 0.8097], ["O", 0.5319, 0.7362, 0.9446], ["Ti", 0.6718, 0.6374, 0.7228], ["O", 0.7337, 0.0435, 0.6539], ["O", 0.8701, 0.875, 0.4635], ["Hf", 0.6108, 0.2164, 0.8411], ["O", 0.2074, 0.0179, 0.9557], ["Ti", 0.7912, 0.9906, 0.8997], ["Ti", 0.5866, 0.7548, 0.6023], ["O", 0.2401, 0.7029, 0.823], ["O", 0.1609, 0.2332, 0.6546], ["O", 0.1095, 0.6237, 0.47], ["Hf", 0.0154, 0.9369, 0.8268], ["O", 0.9414, 0.5913, 0.6033], ["O", 0.7413, 0.453, 0.5824], ["O", 0.3769, 0.876, 0.9843], ["O", 0.7535, 0.5669, 0.9544], ["O", 0.9123, 0.9801, 0.7039], ["O", 0.9491, 0.7465, 0.9496], ["O", 0.6481, 0.7974, 0.6592], ["O", 0.0553, 0.5089, 0.8113], ["O", 0.9669, 0.8511, 0.5752], ["O", 0.7066, 0.9617, 0.7427], ["O", 0.9789, 0.7539, 0.8458], ["O", 0.0931, 0.6364, 0.7432], ["Hf", 0.0269, 0.0119, 0.5632], ["O", 0.1291, 0.6175, 0.9812], ["Hf", 0.0979, 0.1055, 0.9173], ["O", 0.7003, 0.8586, 0.8749], ["O", 0.5914, 0.7408, 0.7716], ["Hf", 0.9169, 0.3955, 0.8363], ["Hf", 0.3611, 0.3584, 0.7712], ["O", 0.2994, 0.3511, 0.8333], ["Hf", 0.3818, 0.0137, 0.8368], ["O", 0.8791, 0.3033, 0.626], ["Hf", 0.6028, 0.441, 0.6369], ["Hf", 0.4005, 0.7168, 0.7926], ["Ti", 0.7629, 0.8885, 0.6936], ["Hf", 0.77, 0.2704, 0.5685], ["O", 0.8593, 0.2077, 0.7137], ["O", 0.0109, 0.458, 0.6797], ["O", 0.5444, 0.5944, 0.6025], ["O", 0.4997, 0.0283, 0.7039], ["Ti", 0.3666, 0.5772, 0.6831], ["O", 0.3328, 0.4838, 0.5552], ["O", 0.623, 0.1249, 0.9878], ["O", 0.2145, 0.2273, 0.8944], ["O", 0.7018, 0.7012, 0.4793], ["O", 0.2868, 0.4578, 0.9445], ["O", 0.62, 0.1251, 0.4659], ["O", 0.453, 0.269, 0.9555], ["Hf", 0.8492, 0.6473, 0.9068], ["Hf", 0.1637, 0.799, 0.7167], ["O", 0.4154, 0.409, 0.6446], ["O", 0.4307, 0.8039, 0.5751], ["Hf", 0.366, 0.3314, 0.9033], ["O", 0.4463, 0.1526, 0.8719], ["O", 0.0151, 0.0901, 0.7849], ["Ti", 0.5627, 0.7334, 0.8856], ["O", 0.4797, 0.8476, 0.8447], ["O", 0.5474, 0.3204, 0.7842], ["O", 0.3117, 0.7119, 0.5046], ["O", 0.7487, 0.1823, 0.7859], ["O", 0.2392, 0.9795, 0.6954], ["Hf", 0.5875, 0.4995, 0.8253], ["O", 0.0336, 0.0249, 0.4983], ["Hf", 0.0638, 0.4516, 0.7425], ["O", 0.5365, 0.5723, 0.6903], ["O", 0.2233, 0.0169, 0.5807], ["O", 0.8044, 0.738, 0.7203], ["Hf", 0.6568, 0.8983, 0.8041]]}, "definitions": "The barrier for holes is the channel's valence edge less the insulator's, and that for electrons is the insulator's conduction edge less the channel's. By our own rule, the glass's valence edge passes over one filled level for every 20 anions, which in oxides usually puts it 0.2 to 0.7 eV under the highest, and with nitrogen can put it further. Its conduction edge passes over up to as many empty levels that are spread over fewer than ten atoms.", "run_times": ["r²SCAN and HSE06 on the channel's crystal in our DFT code (8 atoms): 26 s on 16 vCPUs (Intel Xeon).", "melt, quench and vibrations of the glass with PET-MAD, 6 runs (105 atoms): 1,919 to 3,175 s each on 4 vCPUs (AMD EPYC).", "r²SCAN relaxation of the glass in our DFT code, 6 runs (105 atoms): 136 to 359 s each on 16 vCPUs (AMD EPYC).", "levels of the glass in our DFT code, once with HSE06 and twice with dielectric-dependent PBE0, 6 runs (105 atoms): 445 to 846 s each on 16 vCPUs (AMD EPYC, Intel Xeon).", "melt and quench of the insulator on the channel with PET-MAD, 10 runs (215 atoms): 458 to 1,498 s each on 16 vCPUs (AMD EPYC, Intel Xeon).", "r²SCAN relaxation of the stack in our DFT code, 10 runs (215 atoms): 150 to 654 s each on 16 vCPUs (AMD EPYC, Intel Xeon)."]}